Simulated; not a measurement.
{"formula": "Pb3Sb8S15", "space_group": "C2/c", "property": "spin–orbit splittings at the band edges", "method": {"name": "r²SCAN with spin–orbit coupling", "program": "dft", "known_error": "In our tests on 11 semiconductors with no atom heavier than tellurium, r²SCAN's split-off energies were typically 5% under the measured ones (in Carrier and Wei, arXiv:cond-mat/0403409), while its gaps are usually too narrow, and its spin splittings have had only one test against measurement (Sakano et al., arXiv:1205.3005)."}, "notes": ["The bands, and so the gap, were made self-consistent with spin–orbit coupling, with no atom moved.", "The crystal has an inversion, which with time reversal keeps every level twofold, so no band's spins are split.", "Coordinates of k are in the reciprocal axes of the conventional cell."], "caution": "The crystal's structure or ground state is in some doubt; see the notes after the results.", "structure": {"cell": {"a": 13.461, "b": 11.715, "c": 17.167, "beta": 94.89}, "sites": [["Pb", "4e", 0, 0.1271, 0.25], ["Pb", "8f", 0.1912, 0.4271, 0.6675], ["Sb", "8f", 0.0883, 0.4487, 0.4194], ["Sb", "8f", 0.0934, 0.1803, 0.8433], ["Sb", "8f", 0.1296, 0.1344, 0.5056], ["Sb", "8f", 0.1383, 0.247, 0.0607], ["S", "4e", 0, 0.6833, 0.25], ["S", "8f", 0.028, 0.0819, 0.0839], ["S", "8f", 0.0315, 0.3647, 0.538], ["S", "8f", 0.0678, 0.3679, 0.1624], ["S", "8f", 0.1438, 0.0482, 0.7455], ["S", "8f", 0.1858, 0.2575, 0.3991], ["S", "8f", 0.2301, 0.3209, 0.8383], ["S", "8f", 0.235, 0.0265, 0.9653]], "relaxed_in": "r²SCAN+rVV10", "starting_structure": "a measured one from the Crystallography Open Database"}, "values": {"r²SCAN_gap_without_the_coupling_eV": 1.79, "r²SCAN_gap_with_the_coupling_eV": 1.75, "valence_top_at": "zone-boundary point k = (1, 0, 0)", "conduction_bottom_at": "near k = (0.17, 0, −0.33)", "valence_spin_splitting_meV": 0, "valence_spin_splitting_coefficient_α_eV_Å": 0, "conduction_spin_splitting_meV": 0, "conduction_spin_splitting_coefficient_α_eV_Å": 0}, "measured": ["Measured: band gap 1.63 eV (powder, diffuse reflectance absorption edge)."], "ground_state": {"method": "r²SCAN+rVV10", "program": "dft", "energy_above_hull_meV_per_atom": 0, "magnetic_order": "none"}, "notes_on_the_results": {"notes": ["Without the coupling, neither edge is a threefold level that lies clear of the other bands, so no split-off energy is given.", "The remaining notes are on the crystal's structure and ground state.", "Spin–orbit coupling narrows the gap in r²SCAN+rVV10 little, if at all. In our tests on such compounds of Pb, Bi or Po, that gap was typically 20 to 30% narrower than HSE06's, which may itself be too wide."]}, "run_times": {"this_property": ["r²SCAN single point, 2 runs (52 atoms): 10 s (9 k-points) and 17 s (36 k-points) on 16 vCPUs (AMD EPYC).", "r²SCAN single point with band energies, 3 runs (52 atoms, 9 k-points): from 18 s (bands at 20 k-points) to 1.9 min (bands at 47 k-points) on 16 vCPUs, summing to 2.5 min.", "r²SCAN+SOC single point with band energies (52 atoms, 9 k-points, with a search for the band edges over many further k-points): 87 s on 16 vCPUs (Intel Xeon).", "Together these used 71 vCPU-minutes."]}}